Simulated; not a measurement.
{"material": "amorphous P₈Se₉₂", "nominal_atomic_percent": {"P": 8.0, "Se": 92.0}, "how_its_cells_were_made": "A learned potential (a NEP) cooled 6 melts of about 100 atoms (starting temperature 1200 K) at 0.7 K/ps, under 0.3 GPa, and another, PET-MAD, annealed them. VASP, in r²SCAN+rVV10 without spin, then relaxed each glass's atoms and volume at 0 K. The melts were cooled under a load, which was chosen to bring six trial glasses near their measured densities. So fast a quench leaves more disorder than a real glass has, and the composition may really crystallise or unmix.", "cell": "Number 1 of 6. One cell's values scatter about the glass's.", "atoms_in_the_cell": {"P": 8, "Se": 92}, "structure": {"method": "A learned potential's quench, last relaxed in r²SCAN+rVV10 by our DFT code.", "cubic_cell_side_angstrom": 14.519, "positions_angstrom": {"P": [[1.83, 3.35, 14.08], [12.15, 11.65, 4.41], [5.79, 3.02, 12.1], [7.41, 8.16, 7.25], [4.24, 13.76, 6.13], [0.41, 4.23, 2.47], [7.88, 2.04, 0.65], [7.59, 2.92, 5.34]], "Se": [[10.9, 6.95, 8.05], [7.58, 8.91, 5.06], [11.57, 10.63, 13.58], [7.27, 12.78, 5.46], [13.5, 10.25, 3.63], [6.91, 4.11, 0.92], [4.04, 2.09, 10.96], [3.19, 5.74, 5.06], [14.41, 4.39, 0.27], [4.22, 7.86, 4.85], [13.1, 3.15, 3.36], [11.92, 4.14, 11.09], [11.34, 12.65, 2.56], [13.39, 1.41, 13.25], [3.54, 3.44, 9.03], [3.75, 13.79, 1.03], [1.35, 13.28, 0.76], [8.85, 10.36, 1.59], [1.18, 8.66, 7.11], [10.5, 5.45, 4.7], [9.45, 3.31, 8.48], [13.08, 13.13, 5.9], [14.5, 6.39, 3.05], [14.0, 5.12, 10.86], [9.63, 5.9, 0.95], [7.63, 13.05, 11.22], [7.34, 2.85, 7.66], [1.54, 13.45, 10.09], [10.19, 1.07, 8.9], [10.29, 8.12, 11.97], [7.07, 12.47, 7.78], [9.79, 3.21, 4.86], [1.56, 0.98, 3.81], [8.98, 9.35, 8.43], [6.32, 7.4, 1.7], [2.93, 6.63, 14.22], [7.2, 6.19, 12.46], [4.44, 1.07, 5.06], [5.51, 4.1, 2.84], [1.69, 13.2, 4.11], [2.02, 8.03, 10.57], [4.26, 8.34, 2.57], [5.11, 11.97, 5.06], [9.9, 8.92, 4.91], [11.57, 7.24, 0.95], [13.59, 3.18, 7.73], [6.12, 11.66, 12.4], [1.14, 1.64, 12.7], [14.27, 11.92, 9.82], [5.94, 8.35, 10.12], [3.38, 10.48, 14.4], [7.82, 0.29, 12.87], [6.72, 1.01, 2.33], [4.53, 11.69, 1.6], [0.4, 1.59, 8.84], [2.28, 9.69, 8.92], [7.61, 13.35, 2.07], [13.49, 9.48, 7.11], [0.89, 6.12, 5.22], [5.25, 13.96, 8.18], [12.11, 7.18, 13.17], [10.6, 10.97, 5.91], [14.47, 5.2, 8.5], [4.25, 11.3, 11.07], [1.15, 9.35, 12.39], [12.39, 12.96, 10.75], [12.09, 5.63, 6.42], [9.61, 14.06, 3.29], [7.76, 2.13, 11.4], [7.17, 9.06, 0.36], [12.55, 8.37, 8.96], [2.83, 4.89, 12.68], [6.72, 4.94, 4.72], [9.89, 0.04, 6.86], [13.94, 1.07, 2.67], [9.16, 6.3, 11.07], [0.78, 7.58, 13.85], [1.34, 10.96, 0.98], [9.43, 11.56, 14.22], [10.08, 2.23, 1.36], [7.62, 6.07, 7.52], [10.39, 3.96, 14.34], [2.64, 12.78, 12.03], [7.63, 9.97, 10.36], [12.6, 12.66, 13.08], [11.82, 0.54, 5.57], [12.37, 1.79, 11.18], [2.1, 13.02, 6.45], [6.0, 4.95, 10.86], [2.49, 1.83, 7.71], [3.09, 2.6, 1.06], [5.35, 8.94, 7.91]]}}, "density": {"method": "The volume that VASP's r²SCAN+rVV10 gave after the learned potential's quench.", "known_error": "It was about 4% under the measured density in 32 chalcogenide glasses and films.", "g_per_cm3": 4.08}, "thermal_conductivity": {"method": "Calculated by the harmonic theory of Allen and Feldman, in r²SCAN+rVV10 without spin, by our plane-wave PAW DFT code. That relaxed the cell's atoms again at its volume, to 0.003 eV/Å, and found its force constants by perturbation theory, at 300 eV and Γ. They were interpolated to 4×4×4 wavevectors, with the long-ranged forces of the Born charges. A mode's diffusivity sums its couplings to the others by the heat flux, and we gave that sum's delta function a Gaussian's standard deviation of 0.36 meV, which is four spacings of the lower half of the modes. The modes have Bose–Einstein statistics, and the structure is frozen at every temperature. Anharmonicity, the long free paths of sound waves, any electrons' heat and a film's interfaces are left out.", "known_error": "It usually reads low, and it failed its check on changes. For about 35 chalcogenide glasses and films at room temperature, it gave a median of about 0.75 of the measured value, and 0.6 to 1.15 for eight in ten. Most bulk selenides read about 0.7, as did Ge₂Sb₂Te₅, the best-measured film, while one laboratory's films and two Te-rich glasses mostly read high. It followed the changes among bulk Ge–Ga–Se glasses, but among like tellurides it did worse than assuming none. Other temperatures are unchecked, and many such glasses soften or crystallise below 600 K.", "at_300_k_w_per_m_k": 0.128, "along_x_y_and_z_at_300_k_w_per_m_k": [0.13, 0.137, 0.118], "by_temperature_w_per_m_k": {"100 K": 0.12, "150 K": 0.125, "200 K": 0.127, "250 K": 0.128, "300 K": 0.128, "400 K": 0.129, "500 K": 0.129, "600 K": 0.13}}, "dielectric_response": {"method": "Perturbation theory in r²SCAN+rVV10 by our DFT code, on one shifted k-point, with the ions' part from the harmonic modes at Γ. One soft mode can dominate that part in a cell.", "known_error": "These weren't checked against measurements, and defect levels in a quenched cell's gap can inflate them. In 99 chalcogenide cells the electronic constant was a median 6% above that of a method in VASP, and the static one 9%.", "electronic_dielectric_constant": 7.19, "static_dielectric_constant": 9.51, "mean_born_charges_e": {"P": 1.65, "Se": -0.14}}, "run_times": ["r²SCAN+rVV10 relaxation, perturbation theory with a field and Allen–Feldman sums in our DFT code (100 atoms): 1,209 s on 16 vCPUs (AMD EPYC)."]}